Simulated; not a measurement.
{"formula": "Ca6Si2Bi", "space_group": "Immm", "property": "electric field gradients and quadrupole couplings", "method": {"name": "r²SCAN", "program": "dft", "known_error": "In our tests on 74 crystals, 83 quadrupole couplings of various elements lay typically 10% from the measured ones, and within 25% four times in five, though small ones can be far off."}, "notes": ["The gradients are for atoms at rest. Vzz is the tensor's principal value of largest size. A coupling is the size of eQVzz/h, for the isotope's tabulated quadrupole moment Q (Stone, IAEA, INDC(NDS)-0833, 2021, and for Bi arXiv:2503.19488). A site's number counts its element's sites in the structure's order. The gradients are calculated with harder PAW data than usual, which can change the gradients at elements other than Bi by about a tenth.", "Spin–orbit coupling is left out, which can move the gradients at and beside Bi. In our tests it moved some heavy elements' by next to nothing, and Bi's in Bi₂Se₃ by over half."], "caution": "Some of these results are doubtful; see the notes after them.", "structure": {"cell": {"a": 9.709, "b": 10.281, "c": 10.791}, "sites": [["Ca", "8l", 0, 0.2806, 0.2323], ["Ca", "8m", 0.2017, 0, 0.1796], ["Ca", "8n", 0.2757, 0.3113, 0], ["Si", "4g", 0, 0.1202, 0], ["Si", "4i", 0, 0, 0.3899], ["Bi", "2b", 0, 0.5, 0.5], ["Bi", "2d", 0.5, 0, 0.5]], "relaxed_in": "r²SCAN", "starting_structure": "a calculated one from the Alexandria database"}, "values": {"sites": {"Ca1": {"Vzz_1e21_V_per_m2": -0.94, "asymmetry": 0.86, "isotope": "43Ca", "quadrupole_coupling_size_MHz": 0.924, "highest_NQR_line_MHz": 0.182}, "Ca2": {"Vzz_1e21_V_per_m2": -0.83, "asymmetry": 0.18, "isotope": "43Ca", "quadrupole_coupling_size_MHz": 0.823, "highest_NQR_line_MHz": 0.176}, "Ca3": {"Vzz_1e21_V_per_m2": -2.52, "asymmetry": 0.86, "isotope": "43Ca", "quadrupole_coupling_size_MHz": 2.49, "highest_NQR_line_MHz": 0.492}, "Si1": {"Vzz_1e21_V_per_m2": 2.68, "asymmetry": 0.92}, "Si2": {"Vzz_1e21_V_per_m2": 0.4, "asymmetry": 0.93}, "Bi1": {"Vzz_1e21_V_per_m2": 14.4, "asymmetry": 0.9, "Vzz_axis": "along b", "isotope": "209Bi", "quadrupole_coupling_size_MHz": 147, "highest_NQR_line_MHz": 22.8}, "Bi2": {"Vzz_1e21_V_per_m2": -29.5, "asymmetry": 0.8, "Vzz_axis": "along b", "isotope": "209Bi", "quadrupole_coupling_size_MHz": 301, "highest_NQR_line_MHz": 47.5}}}, "ground_state": {"method": "r²SCAN", "program": "dft", "energy_above_hull_meV_per_atom": 78, "magnetic_order": "none"}, "notes_on_the_results": {"notes": ["By Löwdin's projections, Bi1's p orbital along the axis of Vzz holds 1.38 electrons, and the two across it 1.41 each on average; Bi2's p orbital along the axis of Vzz holds 1.41 electrons, and the two across it 1.38 each on average. These counts move charge from anions to cations, so they compare only between sites with like neighbours, and to about 0.03 electron. In our tests an imbalance of under 0.2 electron followed the gradient poorly.", "At Ca1, Ca2, Ca3, Si1 and Si2, a coarser mesh of k-points may change the gradient by up to a quarter, or by 0.04 × 10²¹ V/m² where it is small.", "Where the asymmetry is near 1, Vzz's sign and axis say little."]}, "run_times": {"this_property": ["r²SCAN single point with electric field gradients, 2 runs (18 atoms, 800 eV cutoff): 45 s (192 k-points) and 62 s (7×7×7 k-mesh) on 16 vCPUs.", "r²SCAN single point (18 atoms, 192 k-points): 27 s on 16 vCPUs (AMD EPYC).", "Together these used 36 vCPU-minutes."]}}